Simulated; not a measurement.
{"formula": "Na2MnNpSe4", "space_group": "P2/m", "property": "altermagnetism and spin splitting", "method": {"name": "r²SCAN", "program": "dft", "known_error": "Its classing of a given order agreed with a second analysis for all 137 antiferromagnets in our tests, so it is as sure as the calculated order and structure."}, "notes": ["These values belong to the calculated collinear order, which may well not be the real one, and another order would have others.", "The values leave out spin–orbit coupling.", "The remaining notes are on the crystal's structure and ground state.", "A partly filled 5f shell has several states in r²SCAN, and a calculation can end in one that is up to 0.1 eV per atom above the lowest, with another gap and another ranking of the magnetic orders.", "The moments on neptunium are the spins alone, without the orbital moment, which opposes the spin and is usually as large or larger. The real moments on neptunium, and their order, may be quite different, or they may vanish.", "r²SCAN puts the filled 5f levels of neptunium too high and the empty ones too low, so the real gap may be much wider than r²SCAN's.", "r²SCAN can choose the wrong magnetic order, or give one to a crystal that really has none."], "caution": "The crystal's structure or ground state is in some doubt; see the notes after the results.", "structure": {"cell": {"a": 6.888, "b": 4.097, "c": 7.298, "beta": 108.54}, "sites": [["Na", "1a", 0, 0, 0], ["Na", "1e", 0.5, 0.5, 0], ["Mn", "1f", 0, 0.5, 0.5], ["Np", "1g", 0.5, 0, 0.5], ["Se", "2m", 0.2345, 0, 0.7191], ["Se", "2n", 0.2504, 0.5, 0.2695]], "relaxed_in": "r²SCAN", "starting_structure": "a calculated one from the Alexandria database"}, "values": {"is_altermagnet": false, "largest_spin_moment_within_a_sphere_μB": 4.45}, "ground_state": {"method": "r²SCAN", "program": "dft", "energy_above_hull_meV_per_atom": 9, "magnetic_order": "antiferromagnetic"}, "notes_on_the_results": {"notes": ["In the calculated order, spins are opposed in half of the Mn–Np pairs at 4.01 Å and in all of the Mn–Mn pairs at 4.10 Å. The real crystal's pattern can be another.", "It isn't an altermagnet, since a translation takes one spin's atoms to the other's, which makes the two spins' bands the same at every k-point. None of the orders that were searched is one.", "The remaining notes are on the crystal's structure and ground state.", "In its magnetic order, a distortion shifts atoms by up to 0.02 Å, which is averaged out in the structure that is given."]}}